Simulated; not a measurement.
{"formula": "TlCuF3", "space_group": "I4/mcm", "property": "refractive index and optical absorption", "method": {"name": "r²SCAN by independent particles, moved to HSE06's gap, without excitons, local fields, phonons or spin–orbit coupling", "program": "dft", "known_error": "We have no test on magnets, and in our tests on 54 other crystals with direct gaps over 1.2 eV, it missed the refractive index measured below the gap by 3% on average."}, "notes": ["The onsets share the error of HSE06's gap. In our tests on 44 magnetic insulators of 3d metals, HSE06 missed the measured gap, mostly an edge of absorption, by 0.7 eV on average, and was usually too wide.", "The remaining notes are on the crystal's structure and ground state.", "r²SCAN can choose the wrong magnetic order, or give one to a crystal that really has none."], "caution": "Some of these results are doubtful; see the notes after them.", "structure": {"cell": {"a": 6.064, "c": 7.828}, "sites": [["Tl", "4a", 0, 0, 0.25], ["Cu", "4d", 0, 0.5, 0], ["F", "4b", 0, 0.5, 0.25], ["F", "8h", 0.2191, 0.7191, 0]], "relaxed_in": "r²SCAN", "starting_structure": "a calculated one from the Alexandria database"}, "values": {"refractive_index_at_long_wavelengths": 1.87, "electronic_permittivity": 3.5, "refractive_index_at_589_nm": 1.94, "refractive_index_at_589_nm_by_polarisation": {"across c": 1.91, "along c": 1.98}, "birefringence_at_long_wavelengths": 0.062, "birefringence_at_589_nm": 0.066, "abbe_number": 16, "onset_of_direct_absorption_at_1_per_μm_eV": 3.74, "onset_above_band_gap_eV": 0.09, "onset_of_direct_absorption_at_10_per_μm_eV": 3.77, "direct_absorption_at_589_nm_per_μm": 0, "efficiency_of_an_ideal_solar_cell_0.5_μm_thick_by_direct_absorption_percent": 0.4}, "ground_state": {"method": "r²SCAN", "program": "dft", "energy_above_hull_meV_per_atom": 0, "magnetic_order": "antiferromagnetic"}, "notes_on_the_results": {"notes": ["Every transition is moved up by 2.07 eV, which makes the least direct gap 3.74 eV, as in HSE06. The band gap in HSE06 is 3.66 eV, and without phonons nothing is absorbed between the two.", "The transition across r²SCAN's least direct gap is weak: its Kane energy 2|p|²/m is 0.05 eV, as a mean over polarisations (0.07 across c and 0.00 along c). No transition at that point up to 3.0 eV higher has a mean Kane energy of 1 eV. But absorption is strong just above that gap, so the transition across the least direct gap doesn't describe the edge.", "Some polarisation reaches 1 per μm at 3.74 eV, and at 3.90 eV all of them do, a spread of 0.15 eV. By axis, it is first reached at 3.74 eV across c and 3.90 eV along c.", "Up to 11 eV, the mean ε₂, smoothed by 0.1 eV, has peaks of 4.5 at 4.0 eV, 4.1 at 8.0 eV, 3.6 at 9.2 eV and 5.1 at 10.3 eV.", "The shift exceeds the gap that it corrects, so the strength of the absorption near the edge is uncertain. Where that absorption is strong, the index is uncertain too, even at long wavelengths. In a magnet one shift for all transitions is crude, and those within an ion's own shell, which colour many such crystals, are missing. If p, d or f levels of Tl form a band edge, spin–orbit coupling mixes them, which can brighten a weak or forbidden transition, though not one that parity forbids, and can shrink the spread between polarisations.", "The remaining notes are on the crystal's structure and ground state.", "Without a U, the gap in r²SCAN of a compound with moments on an open d shell can be several times too narrow."]}, "run_times": {"this_property": ["HSE06 single point with band energies (20 atoms, 32 k-points, bands at 2 k-points, spin-polarised): 55 s on 16 vCPUs (Intel Xeon).", "r²SCAN single point with independent-particle optics (20 atoms, 150 k-points, 75-point k-mesh for the optics, 168 bands, k·p interpolation between the k-points, spin-polarised): 48 s on 16 vCPUs (Intel Xeon).", "r²SCAN single point with independent-particle optics (20 atoms, 150 k-points, 1 k-point for the optics, 29 empty bands, spin-polarised): 47 s on 16 vCPUs (Intel Xeon).", "Together these used 40 vCPU-minutes."]}}